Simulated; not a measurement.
{"series": "The resistivity of C between the sites in conductors for wiring (those whose own defects typically add over 60 µΩ·cm per at.%)", "what_changes": "the conductor, and the site in a compound", "about": "These values are gathered from the members' own records, and the series may have further members that aren't given here. A pair of members is compared in the methods that have both. The methods disagree on it if two put it in opposite orders, each by more than any stated margin, and it's otherwise too close to tell if one is within that margin. Signs are counted likewise. A percentage is null where the mean size is within the margin. Agreement between methods doesn't show that they're right.", "quantities": [{"quantity": "the added resistivity in the dilute limit, in µΩ·cm per at.%, as a mean over directions", "methods_and_checks": ["The cold residual resistivity of a lone relaxed defect, by plane-wave PAW DFT, with no spin–orbit coupling. This method passed its lab check on elemental metals. The main method differed from the measured residual resistivities of 67 solutes and vacancies, in 12 elemental metals, by 30% on average, where our limit for passing is 35%. The 6 vacancies were off by a factor of 1.6 on average (5 too high), and the 12 solutes in cobalt by a factor of 1.6 on average (11 too low). The worst was a magnetic solute, too low by a factor of 4.9 in r²SCAN, but within a quarter in three other functionals. The main method differed from 6 less certain values, among them Ru's only two, by a factor of 2.3 on average. We found no measurement for Rh, Ir or a compound."], "members": [{"member": "CoSi: C between the sites", "note": "Its final runs have a smearing of 0.03 eV, in place of our usual 0.1, unless this note says otherwise. Defects add very much in this crystal, as they do in semimetals. The value is only the slope at vanishing concentration, with the pure, cold crystal's Fermi level. A whole at.% would shift and blur the bands, and may add far less, as it may at room temperature. The small cell's value is 40% higher, so the large one's may not have converged. In r²SCAN, PBEsol, RPBE and LAK the program warns that the defect's disturbance fills the supercell.", "r²SCAN": 400.0, "PBEsol": 369.0, "RPBE": 362.0, "LAK": 446.0}, {"member": "RhSi: C between the sites", "note": "Defects add very much in this crystal, as they do in semimetals. The value is only the slope at vanishing concentration, with the pure, cold crystal's Fermi level. A whole at.% would shift and blur the bands, and may add far less, as it may at room temperature. Another form lies within 0.04 eV, and may be the real one.", "r²SCAN": 225.0, "PBEsol": 234.0, "RPBE": 242.0, "LAK": 223.0}, {"member": "TiSi: C between the sites", "note": "Defects add very much in this crystal, as they do in semimetals. The value is only the slope at vanishing concentration, with the pure, cold crystal's Fermi level. A whole at.% would shift and blur the bands, and may add far less, as it may at room temperature. Another form lies within 0.04 eV, and may be the real one.", "r²SCAN": 32.7, "PBEsol": 32.0, "RPBE": 33.1, "LAK": 34.8}, {"member": "VSi2: C between the sites", "note": "Defects add very much in this crystal, as they do in semimetals. The value is only the slope at vanishing concentration, with the pure, cold crystal's Fermi level. A whole at.% would shift and blur the bands, and may add far less, as it may at room temperature.", "r²SCAN": 57.4, "PBEsol": 52.3, "RPBE": 53.8, "LAK": 59.0}, {"member": "WSi2: C between the sites", "note": "Defects add very much in this crystal, as they do in semimetals. The value is only the slope at vanishing concentration, with the pure, cold crystal's Fermi level. A whole at.% would shift and blur the bands, and may add far less, as it may at room temperature. The small cell's value is 50% higher, so the large one's may not have converged. Another form lies within 0.04 eV, and may be the real one. In r²SCAN, PBEsol, RPBE and LAK the program warns that the defect's disturbance fills the supercell.", "r²SCAN": 59.1, "PBEsol": 53.2, "RPBE": 54.9, "LAK": 63.9}, {"member": "Al3Ta: C between the sites", "note": "Defects add very much in this crystal, as they do in semimetals. The value is only the slope at vanishing concentration, with the pure, cold crystal's Fermi level. A whole at.% would shift and blur the bands, and may add far less, as it may at room temperature. The small cell's value is 35% higher, so the large one's may not have converged. Spin–orbit coupling, which these values lack, raises the small cell's by 40%. In r²SCAN the program warns that the defect's disturbance fills the supercell.", "r²SCAN": 85.0, "PBEsol": 73.8, "RPBE": 73.1, "LAK": 74.5}, {"member": "Al3V: C between the sites", "note": "Its final runs have a smearing of 0.03 eV, in place of our usual 0.1, unless this note says otherwise. Defects add very much in this crystal, as they do in semimetals. The value is only the slope at vanishing concentration, with the pure, cold crystal's Fermi level. A whole at.% would shift and blur the bands, and may add far less, as it may at room temperature. The small cell's value is 48% higher, so the large one's may not have converged. In r²SCAN, PBEsol and LAK the program warns that the defect's disturbance fills the supercell. In LAK the sum over the host's states may be over 5% off, by the program's own estimate.", "r²SCAN": 122.0, "PBEsol": 86.5, "RPBE": 96.9, "LAK": 142.0}, {"member": "Al5W: C between the sites", "note": "Defects add very much in this crystal, as they do in semimetals. The value is only the slope at vanishing concentration, with the pure, cold crystal's Fermi level. A whole at.% would shift and blur the bands, and may add far less, as it may at room temperature.", "r²SCAN": 62.0, "PBEsol": 63.1, "RPBE": 63.4, "LAK": 60.3}, {"member": "Al6Re: C between the sites", "note": "Defects add very much in this crystal, as they do in semimetals. The value is only the slope at vanishing concentration, with the pure, cold crystal's Fermi level. A whole at.% would shift and blur the bands, and may add far less, as it may at room temperature. A host atom has moved 0.81 Å from its site, so the name says only how the defect began, and the method is less reliable for it.", "r²SCAN": 97.0, "PBEsol": 101.0, "RPBE": 104.0, "LAK": 95.1}, {"member": "Al8Mo3: C between the sites", "note": "Its final runs have a smearing of 0.03 eV, in place of our usual 0.1, unless this note says otherwise. Defects add very much in this crystal, as they do in semimetals. The value is only the slope at vanishing concentration, with the pure, cold crystal's Fermi level. A whole at.% would shift and blur the bands, and may add far less, as it may at room temperature. The small cell's value is 56% lower, so the large one's may not have converged. In r²SCAN, RPBE and LAK the program warns that the defect's disturbance fills the supercell.", "r²SCAN": 6200.0, "PBEsol": 3280.0, "RPBE": 4960.0, "LAK": 10300.0}, {"member": "FeSi2 (α phase, with no vacancies): C between the sites"}, {"member": "HfSi: C between the sites", "note": "Defects add very much in this crystal, as they do in semimetals. The value is only the slope at vanishing concentration, with the pure, cold crystal's Fermi level. A whole at.% would shift and blur the bands, and may add far less, as it may at room temperature. Spin–orbit coupling, which these values lack, raises the small cell's by 60%.", "r²SCAN": 60.4, "PBEsol": 56.2, "RPBE": 60.0, "LAK": 65.1}, {"member": "PtAl: C between the sites", "note": "Defects add very much in this crystal, as they do in semimetals. The value is only the slope at vanishing concentration, with the pure, cold crystal's Fermi level. A whole at.% would shift and blur the bands, and may add far less, as it may at room temperature. Its r²SCAN energy of formation is about 0.3 eV lower than in the small cell, and so may not have converged. In r²SCAN, PBEsol and LAK the program warns that the defect's disturbance fills the supercell.", "r²SCAN": 148.0, "PBEsol": 144.0, "RPBE": 87.2, "LAK": 155.0}, {"member": "RhSi (B20): C between the sites", "note": "Defects add very much in this crystal, as they do in semimetals. The value is only the slope at vanishing concentration, with the pure, cold crystal's Fermi level. A whole at.% would shift and blur the bands, and may add far less, as it may at room temperature. The small cell's value is 39% higher, so the large one's may not have converged. In r²SCAN, PBEsol, RPBE and LAK the program warns that the defect's disturbance fills the supercell.", "r²SCAN": 248.0, "PBEsol": 253.0, "RPBE": 224.0, "LAK": 245.0}, {"member": "Ti3Al: C between the sites"}, {"member": "Ti5Si3: C between the sites", "note": "Defects add very much in this crystal, as they do in semimetals. The value is only the slope at vanishing concentration, with the pure, cold crystal's Fermi level. A whole at.% would shift and blur the bands, and may add far less, as it may at room temperature.", "r²SCAN": 24.7, "PBEsol": 23.6, "RPBE": 24.6, "LAK": 25.7}]}]}